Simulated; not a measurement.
{"formula": "Ta3O7F", "space_group": "Cmmm", "property": "spin–orbit splittings at the band edges", "method": {"name": "r²SCAN with spin–orbit coupling", "program": "dft", "known_error": "In our tests on 11 semiconductors with no atom heavier than tellurium, r²SCAN's split-off energies were typically 5% under the measured ones (in Carrier and Wei, arXiv:cond-mat/0403409), while its gaps are usually too narrow, and its spin splittings have had only one test against measurement (Sakano et al., arXiv:1205.3005)."}, "notes": ["The bands, and so the gap, were made self-consistent with spin–orbit coupling, with no atom moved.", "The crystal has an inversion, which with time reversal keeps every level twofold, so no band's spins are split.", "Coordinates of k are in the reciprocal axes of the conventional cell.", "The remaining notes are on the crystal's structure and ground state.", "The gap in r²SCAN is typically 20 to 30% too narrow, by our tests."], "caution": "The crystal's structure or ground state is in some doubt; see the notes after the results.", "structure": {"cell": {"a": 6.625, "b": 10.353, "c": 3.901}, "sites": [["Ta", "2a", 0, 0, 0], ["Ta", "4i", 0, 0.3162, 0], ["O", "2b", 0.5, 0, 0], ["O", "4j", 0, 0.2998, 0.5], ["O", "8p", 0.1898, 0.1415, 0], ["F", "2d", 0, 0, 0.5]], "relaxed_in": "r²SCAN", "starting_structure": "a calculated one from the Alexandria database"}, "values": {"r²SCAN_gap_without_the_coupling_eV": 2.52, "r²SCAN_gap_with_the_coupling_eV": 2.51, "valence_top_at": "near k = (0.44, 0, 0.5)", "conduction_bottom_at": "zone-boundary point k = (0, 1, 0)", "valence_spin_splitting_meV": 0, "valence_spin_splitting_coefficient_α_eV_Å": 0, "conduction_spin_splitting_meV": 0, "conduction_spin_splitting_coefficient_α_eV_Å": 0}, "ground_state": {"method": "r²SCAN", "program": "dft", "energy_above_hull_meV_per_atom": 62, "magnetic_order": "none"}, "notes_on_the_results": {"notes": ["Without the coupling, neither edge is a threefold level that lies clear of the other bands, so no split-off energy is given.", "The remaining notes are on the crystal's structure and ground state.", "The crystal lies 62 meV per atom above another structure of this formula, one from the Materials Project in space group Cmmm too but with its atoms arranged differently."]}, "run_times": {"this_property": ["r²SCAN+SOC single point with band energies (11 atoms, 72 k-points, with a search for the band edges over many further k-points): 9 s on 16 vCPUs (AMD EPYC)."]}}